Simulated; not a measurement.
{"formula": "VFePd4", "space_group": "P4/mmm", "property": "plasma frequency and Fermi velocity", "method": {"name": "r²SCAN", "program": "The DFT code and BoltzTraP2 26.3.1", "known_error": "In our tests on 28 metals, its plasma frequencies missed the measured ones by 13% in the median and were mostly too high, most of all in the magnets Fe and FeSn, at 1.7 and 2.6 times the measured."}, "notes": ["BoltzTraP2 interpolated the bands from 2002 irreducible k-points. The sums over the Fermi surface are at 300 K, without spin–orbit coupling, averaged over magnetic domains. The plasma frequency is Drude's, unscreened. All electrons are taken to have one mean free path λ, which isn't calculated. Correlations that make electrons heavier are left out.", "These are the figures of the magnetic order that is given, and can change much with that order.", "The remaining notes are on the crystal's structure and ground state.", "r²SCAN puts the magnetic metals Cr, Fe and Co too low in energy beside many of their compounds, so one that has been made can seem unstable, most of all where that element is among its competing phases.", "r²SCAN can give a metal moments that are too large, or that the real one lacks, and can choose the wrong order."], "caution": "The crystal's structure or ground state is in some doubt; see the notes after the results.", "values": {"plasma_frequency_eV": 4.48, "rms_fermi_velocity_1e5_m_per_s": 3.88, "resistivity_times_mean_free_path_1e-16_ohm_m2": 10.7, "lowest_plasma_frequency_eV": 1.77, "highest_plasma_frequency_eV": 5.35, "resistivity_times_mean_free_path_along_best_axis_1e-16_ohm_m2": 7.61, "resistivity_times_mean_free_path_along_worst_axis_1e-16_ohm_m2": 59.2}, "structure": {"cell": {"a": 2.752, "c": 11.384}, "sites": [["V", "1a", 0, 0, 0], ["Fe", "1d", 0.5, 0.5, 0.5], ["Pd", "2g", 0, 0, 0.344], ["Pd", "2h", 0.5, 0.5, 0.1616]], "relaxed_in": "r²SCAN", "starting_structure": "a calculated one from the Alexandria database"}, "ground_state": {"method": "r²SCAN", "program": "dft", "energy_above_hull_meV_per_atom": 32, "magnetic_order": "antiferromagnetic"}, "notes_on_the_results": {"notes": ["The plasma frequency is 5.35 eV in the ab plane and 1.77 along c, with a root mean square of 4.48. On their own k-mesh, these sums have 0.74 states per eV and atom at the Fermi level.", "The resistivity times λ is 7.61 × 10⁻¹⁶ Ω m² in the ab plane and 59.2 along c, with a harmonic mean of 10.7.", "The remaining notes are on the crystal's structure and ground state.", "In its magnetic order, a distortion strains the crystal by up to 0.4%, which is averaged out in the structure that is given."]}, "run_times": {"this_property": ["r²SCAN single point with band energies, 27 runs (24 atoms, 288 k-points, spin-polarised): from 67 s (bands at 182 k-points) to 5.0 min (bands at 160 k-points) on 16 vCPUs, summing to 73 min.", "BoltzTraP2, band interpolation and Boltzmann transport, 5 runs (24 atoms): from 7 s (54 bands, 135 irreducible k-points) to 62 s (56 bands, 2,002 irreducible k-points) on 4 vCPUs (AMD EPYC), summing to 2.0 min.", "Together these used 20 vCPU-hours."]}}